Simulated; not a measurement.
{"formula": "Ba2SrGaO", "space_group": "P4/mmm", "property": "Bader charges", "method": {"name": "r²SCAN+rVV10, with Bader's analysis of the density", "program": "our DFT code", "known_error": "In our tests on over 100 crystals, our DFT code's and VASP's mean charges of an element differed by 0.01 e in the median, and by about 0.3 e at most, in perchlorates, where our DFT code's match a calculation with all the electrons."}, "notes": ["A Bader charge is not an oxidation state: in a salt it's usually smaller, and in an alloy it also counts how the atoms share the space.", "Our own script averages the atoms' charges, and gives any maximum of the density on a bond between two like atoms of a non-metal or metalloid to those atoms.", "Electrons between the atoms, as in an electride, count as an atom's unless the density has a maximum there.", "The remaining notes are on the crystal's structure and ground state.", "r²SCAN+rVV10 can give a metal moments that are too large, or that the real one lacks, and can choose the wrong order."], "values": {"mean_charges_e": {"Ba": 1.12, "Sr": 1.28, "Ga": -2.01, "O": -1.52}, "mean_basin_volumes_Å3": {"Ba": 29.8, "Sr": 22.1, "Ga": 51.7, "O": 16.1}}, "structure": {"cell": {"a": 5.475, "c": 4.986}, "sites": [["Ba", "2e", 0, 0.5, 0.5], ["Sr", "1a", 0, 0, 0], ["Ga", "1c", 0.5, 0.5, 0], ["O", "1b", 0, 0, 0.5]], "relaxed_in": "r²SCAN+rVV10", "starting_structure": "a calculated one from the Alexandria database"}, "ground_state": {"method": "r²SCAN+rVV10", "program": "our DFT code", "energy_above_hull_meV_per_atom": 70, "magnetic_order": "antiferromagnetic"}, "run_times": {"this_property": ["Our DFT code, r²SCAN+rVV10 single point with Bader charges, 2 runs (10 atoms, 294 k-points, spin-polarised): 20 s each on 16 vCPUs (AMD EPYC)."]}}